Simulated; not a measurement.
{"formula": "Pu", "space_group": "P6_3/mmc", "property": "relaxed structure and formation energy", "method": {"name": "r²SCAN", "program": "our DFT code", "known_error": "On elements in our tests, it missed measured volumes by 1.5% on average."}, "notes": ["A learned potential took the relaxation's first steps, and DFT finished it. No distortion of lower symmetry was looked for, except any that an order of spins or orbitals brings, so the crystal may be unstable against one.", "The values with spin–orbit coupling rest on a further run, with no atom moved and the spins started along c. All the others leave it out. In our tests on six compounds, our DFT code and VASP differed by 0.01 eV per atom on average in the coupling's effect on the formation energy.", "The hull is built from a list of measured and predicted phases of these elements, in the same method. Most of those were relaxed by a learned potential and then loosely by DFT, which in a few left the potential's cell as it was.", "In our tests the cohesive energies of Th to Cm missed by up to 1 eV per atom.", "The density takes Pu's mass number as 244.", "The states at the Fermi level are averaged over about 0.1 eV.", "A label such as Pu1 counts that element's sites, in the structure's order.", "A partly filled 5f shell has several states in r²SCAN, and a calculation can end in one that is up to 0.1 eV per atom above the lowest, with another gap and another ranking of the magnetic orders. In our tests, r²SCAN's volumes for metals with moments on plutonium ran from 6% too small to 10% too large.", "The moments on plutonium are the spins alone, without the orbital moment, which opposes the spin and is usually as large or larger. The real moments on plutonium, and their order, may be quite different, and in many such metals they vanish. With five 5f electrons plutonium's real moment is about 1 μB at most, and with six it is zero, so a larger spin here doesn't mean a larger real moment.", "Plutonium has no stable isotope, so this crystal is radioactive.", "DFT can miss strong correlation in the 5f bands of plutonium, so the real states at the Fermi level may be quite different.", "r²SCAN can give a metal moments that are too large, or that the real one lacks, and can choose the wrong order."], "caution": "Some of these results are doubtful; see the notes after them.", "structure": {"cell": {"a": 6.605, "c": 5.373}, "sites": [["Pu", "2c", "1/3", "2/3", 0.25], ["Pu", "6h", 0.831, 0.662, 0.25]], "relaxed_in": "r²SCAN", "before_relaxation": {"source": "a calculated one from the Materials Project", "left_out_as_compressed": true, "compared_with": "the relaxed cell, which is over 3% larger"}}, "values": {"formation_energy_eV_per_atom": 0.03, "energy_above_hull_meV_per_atom": 55, "cohesive_energy_eV_per_atom": 3.21, "band_gap_eV": 0.0, "states_at_fermi_level_per_eV_per_atom": 2.16, "unenhanced_sommerfeld_coefficient_mJ_per_K2_per_mol_of_atoms": 5.1, "density_g_per_cm3": 15.97, "volume_Å3_per_atom": 25.38, "magnetic_order": "antiferromagnetic", "kind_of_order_is_decided_in_this_method": true, "net_moment_μB_per_formula_unit": 0.0, "formation_energy_with_spin_orbit_eV_per_atom": 0.047, "band_gap_with_spin_orbit_eV": 0.0, "states_at_fermi_level_with_spin_orbit_per_eV_per_atom": 2.37, "dimensions_of_bonding": 3, "is_polar": false, "nearest_neighbours_Å": {"Pu–Pu": 3.26}, "neighbours": {"Pu1": "12 Pu (6 at 3.28 and 6 at 3.30 Å) [anticuboctahedron]", "Pu2": "12 Pu at 3.26 to 3.35 Å [anticuboctahedron]"}}, "measured": ["Measured on Pu (P21/m): Sommerfeld coefficient 17 mJ/(K²·mol of atoms).", "Measured on Pu (P21/m): Sommerfeld coefficient 16 mJ/(K²·mol of atoms).", "Measured on Pu (phase not stated): band gap 0 eV (metallic, no gap).", "Measured on Pu (P21/m): cohesive energy 87.1 kcal/mol, or 3.78 eV per atom (enthalpy of atomisation at 298 K, vapor pressure).", "Measured on Pu (P21/m): cohesive energy 3.6 eV per atom.", "Measured on Pu (P21/m): cohesive energy 84.1 kcal/mol (atomization enthalpy at 298 K).", "Measured on Pu (monoclinic, P21/m): density 19.86 g/cm³ (298 K).", "Measured on Pu (α (monoclinic), P21/m): density 19.86 g/cm³ (294 K).", "Measured on Pu (α, monoclinic, P21/m): density 19.81 g/cm³ (293 K).", "Measured on Pu (P21/m): volume 20.04 Å³/atom (diffraction).", "Measured on Pu (P21/m): volume 20.03 Å³/atom (diffraction)."], "notes_on_the_results": {"notes": ["The crystal's relaxation moved far from the starting structure.", "The crystal's relaxation began in space group P6_3/m with 8 atoms in the primitive cell, and ended within 0.03 Å of the higher symmetry of space group P6_3/mmc.", "The formation energy is relative to distorted δ-Pu (not its usual form, antiferromagnetic in r²SCAN, unlike the real metal).", "The crystal lies 55 meV per atom above another structure of this formula, one from the Materials Project in space group C2/m. That structure has a formation energy of −0.025 eV per atom and 25.2 Å³ per atom, and is listed with 2 atoms in its primitive cell. On its own mesh of k-points, that structure's gap is zero in r²SCAN.", "In its magnetic order, a distortion strains the crystal by up to 0.5% and shifts atoms by up to 0.10 Å, which is averaged out in the structure that is given.", "Spin–orbit coupling's change in the states at the Fermi level is so large that it may come from a sharp peak in the density of states, and is then unreliable."]}, "run_times": {"relaxation_and_ground_state": ["Our DFT code, r²SCAN single point, 9 runs (8 atoms, spin-polarised): from 39 s (189 k-points, light settings) to 1.9 min (252 k-points, light settings) on 4 vCPUs (AMD EPYC), summing to 11 min.", "Our DFT code, r²SCAN single point, 6 runs (8 atoms, spin-polarised): from 43 s to 1.9 min (both of those: 252 k-points, light settings) on 16 vCPUs (AMD EPYC), summing to 7.4 min.", "Our DFT code, r²SCAN relaxation, 7 runs (8 atoms, spin-polarised): from 95 s (252 k-points, 6 steps) to 13 min (420 k-points, 9 steps) on 16 vCPUs (AMD EPYC), summing to 41 min.", "Our DFT code, r²SCAN relaxation, unconverged (8 atoms, 252 k-points, spin-polarised, 40 steps): 51 min on 16 vCPUs (AMD EPYC).", "Our DFT code, r²SCAN single point with band energies (8 atoms, 504 k-points, bands at 176 k-points, spin-polarised): 1.7 min on 16 vCPUs (AMD EPYC).", "Our DFT code, r²SCAN single point with density of states (8 atoms, 90 k-points, 720-point k-mesh for the density of states, spin-polarised): 47 s on 16 vCPUs (AMD EPYC).", "Our DFT code, r²SCAN+SOC single point with density of states (8 atoms, 90 k-points, 720-point k-mesh for the density of states): 7.4 min on 16 vCPUs (AMD EPYC).", "Together these used 30 vCPU-hours."]}}